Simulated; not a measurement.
{"formula": "Cu3In2(PO4)4", "space_group": "P2_1/c", "property": "electric field gradients and quadrupole couplings", "method": {"name": "r²SCAN+U (U = 3 eV on Cu)", "program": "dft", "known_error": "In our tests on 74 crystals, none a known magnet or with a U, 83 quadrupole couplings lay typically 10% from the measured ones, but small ones can be far off, and in four salts with nearly degenerate d orbitals Fe's Mössbauer splittings were mostly 1.6 to 3 times too large."}, "notes": ["The gradients are for atoms at rest. Vzz is the tensor's principal value of largest size. A coupling is the size of eQVzz/h, for the isotope's tabulated quadrupole moment Q (Stone, IAEA, INDC(NDS)-0833, 2021). A site's number counts its element's sites in the structure's order.", "Spin–orbit coupling is left out, which can move the gradients at and beside In. In our tests it moved some heavy elements' by next to nothing, and Bi's in Bi₂Se₃ by over half.", "The gradients are those of the magnetic state, whose order, uneven filling of the orbitals or slight distortion can give a site a gradient or an asymmetry that the structure's symmetry forbids. Where it makes a site's atoms differ, the largest is given. An NQR line leaves out the hyperfine field of that order, which would split it.", "The remaining notes are on the crystal's structure and ground state.", "In our tests on ten oxides and oxychlorides of divalent Cu, the gap in r²SCAN with a U missed measured ones by 0.4 eV on average, and was from 1.0 too narrow to 0.4 too wide.", "r²SCAN+U can choose the wrong magnetic order, or give one to a crystal that really has none."], "caution": "Some of these results are doubtful; see the notes after them.", "structure": {"cell": {"a": 8.927, "b": 8.843, "c": 7.885, "beta": 107.99}, "sites": [["Cu", "2a", 0, 0, 0], ["Cu", "4e", 0.4062, 0.1281, 0.3901], ["In", "4e", 0.2446, 0.5006, 0.2471], ["P", "4e", 0.087, 0.1884, 0.3567], ["P", "4e", 0.4006, 0.6622, 0.6596], ["O", "4e", 0.061, 0.6397, 0.1037], ["O", "4e", 0.0874, 0.1357, 0.8428], ["O", "4e", 0.112, 0.126, 0.1881], ["O", "4e", 0.2381, 0.1342, 0.5088], ["O", "4e", 0.2663, 0.61, 0.5014], ["O", "4e", 0.4041, 0.6627, 0.1905], ["O", "4e", 0.4058, 0.5843, 0.834], ["O", "4e", 0.4376, 0.1467, 0.8809]], "relaxed_in": "r²SCAN+U (U = 3 eV on Cu)", "starting_structure": "a measured one from the Crystallography Open Database"}, "values": {"sites": {"Cu1": {"Vzz_1e21_V_per_m2": -16.1, "asymmetry": 0.22, "Vzz_axis": "at 87° to its shortest bond (to O)", "isotope": "63Cu", "quadrupole_coupling_size_MHz": 85.5, "highest_NQR_line_MHz": 43.1}, "Cu2": {"Vzz_1e21_V_per_m2": -18.6, "asymmetry": 0.19, "Vzz_axis": "at 86° to its shortest bond (to O)", "isotope": "63Cu", "quadrupole_coupling_size_MHz": 99.0, "highest_NQR_line_MHz": 49.8}, "In": {"Vzz_1e21_V_per_m2": -5.25, "asymmetry": 0.59, "isotope": "115In", "quadrupole_coupling_size_MHz": 98.1, "highest_NQR_line_MHz": 15.9}, "P1": {"Vzz_1e21_V_per_m2": -1.71, "asymmetry": 0.97}, "P2": {"Vzz_1e21_V_per_m2": 2.92, "asymmetry": 0.95}, "O1": {"Vzz_1e21_V_per_m2": 9.91, "asymmetry": 0.43, "isotope": "17O", "quadrupole_coupling_size_MHz": 6.13, "highest_NQR_line_MHz": 1.78}, "O2": {"Vzz_1e21_V_per_m2": -9.44, "asymmetry": 0.95, "isotope": "17O", "quadrupole_coupling_size_MHz": 5.84, "highest_NQR_line_MHz": 1.56}, "O3": {"Vzz_1e21_V_per_m2": 9.57, "asymmetry": 0.65, "isotope": "17O", "quadrupole_coupling_size_MHz": 5.92, "highest_NQR_line_MHz": 1.66}, "O4": {"Vzz_1e21_V_per_m2": -10.1, "asymmetry": 0.66, "isotope": "17O", "quadrupole_coupling_size_MHz": 6.25, "highest_NQR_line_MHz": 1.75}, "O5": {"Vzz_1e21_V_per_m2": 9.83, "asymmetry": 0.37, "isotope": "17O", "quadrupole_coupling_size_MHz": 6.09, "highest_NQR_line_MHz": 1.78}, "O6": {"Vzz_1e21_V_per_m2": -9.79, "asymmetry": 0.75, "isotope": "17O", "quadrupole_coupling_size_MHz": 6.06, "highest_NQR_line_MHz": 1.67}, "O7": {"Vzz_1e21_V_per_m2": 9.61, "asymmetry": 0.39, "isotope": "17O", "quadrupole_coupling_size_MHz": 5.95, "highest_NQR_line_MHz": 1.73}, "O8": {"Vzz_1e21_V_per_m2": -8.96, "asymmetry": 0.77, "isotope": "17O", "quadrupole_coupling_size_MHz": 5.54, "highest_NQR_line_MHz": 1.52}}}, "ground_state": {"method": "r²SCAN+U", "program": "dft", "energy_above_hull_meV_per_atom": 2, "magnetic_order": "antiferromagnetic"}, "notes_on_the_results": {"notes": ["By Löwdin's projections, Cu1's d orbitals hold 9.21 electrons, and dxy + dx²−y² − (dxz + dyz)/2 − dz² is −0.69, with z along the axis of Vzz; Cu2's d orbitals hold 9.25 electrons, and dxy + dx²−y² − (dxz + dyz)/2 − dz² is −0.69, with z along the axis of Vzz. These counts move charge from anions to cations, so they compare only between sites with like neighbours, and to about 0.03 electron. A positive imbalance makes Vzz more positive, but uneven p orbitals, which aren't counted, often outweigh it.", "Where the asymmetry is near 1, Vzz's sign and axis say little.", "The remaining notes are on the crystal's structure and ground state.", "The electrons with a U may settle in several states, and this is the lowest that a search found in this cell."]}, "run_times": {"this_property": ["r²SCAN+U single point with electric field gradients (50 atoms, 72 k-points, spin-polarised): 1.8 min on 16 vCPUs (AMD EPYC).", "r²SCAN+U single point (50 atoms, 72 k-points, spin-polarised): 2.6 min on 16 vCPUs (AMD EPYC).", "Together these used 70 vCPU-minutes."]}}